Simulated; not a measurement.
{"property": "capture of carriers at a defect's level", "host": "silicon", "formula": "Si", "space_group": "Fd-3m", "defect": "N on a site of Si next to an interstitial C", "symbol": "N_Si–C_i", "level": "(+1/0)", "series": ["Capture at the levels of N_Si–C_i in silicon", "Capture at the (+1/0) level of N_Si in silicon, alone and with a neighbouring defect", "Capture at the (+1/0) level of C_i in silicon, alone and with a neighbouring defect"], "method": "Every value is calculated by DFT, and not measured, in our plane-wave PAW DFT code. Each is under its method's name: the screened hybrid HSE06; DD-r²SCAN, which is r²SCAN with a share of 1/ε∞ = 0.089 of unscreened exact exchange; the middle-range hybrid HISS; or plain r²SCAN, whose gap is too narrow. The cell has 216 sites, on r²SCAN's lattice, with a shifted 2×2×2 k-mesh and smooth cutoffs centred on 480 eV (HSE06 and HISS) and 510 eV (DD-r²SCAN and r²SCAN). Each charge's start came from a search of many sites, shapes and spins in r²SCAN and HSE06, on an earlier build. HSE06 relaxed those starts. To find two states that a downhill path joins, one charge's structure is then given the other charge and relaxed. Each method relaxed both states at those spins, and followed each along the line through the minima, with closed shells kept unpolarised. Lower electronic states were searched for at both minima's structures, and not at the other points. The points take a looser SCF tolerance than the default, which moved a test's energy by under 0.2 meV. Where the carrier leaves its orbital on the defect, the difference of the two curves is extended as a straight line. Levels have Kumagai and Oba's correction (Phys. Rev. B 89, 195205), and count from that method's own band edges. Cross-sections follow Alkauskas, Yan and Van de Walle (Phys. Rev. B 90, 075202), on each method's anharmonic curves. All take HSE06's electron–phonon coupling with the bands within 26 meV of the edge, uncorrected for the cell's charge, and a point charge's Sommerfeld factor at HSE06's harmonic mean mass. That analysis is by our own code. There is no spin–orbit coupling, dispersion term, vibrational entropy or narrowing of the gap by vibrations.", "lab_check": {"result": "This kind missed most of the marks that were set before it was compared with measurements. Only its levels passed. The figures are HSE06's, mostly for Si, Ge and GaN, and no gate oxide or silicon nitride was checked.", "levels": "Passed in HSE06 and DD-r²SCAN, and missed in the other two. 55 of 57 were found, and missed by 0.13 eV on average (10% of the gap), and by up to 0.67. DD-r²SCAN's missed by 0.13, HISS's by 0.18 and r²SCAN's by 0.28. Differences within a host missed by 0.14 eV, which is 90% of their mean size, though those over 0.2 eV had the right sign in 93% of pairs. The only three in oxides (Ga₂O₃ and ZnO) were all about 0.4 eV too shallow (34 to 71% of their depth). HSE06's gaps of GaN and AlN are 8% too narrow, and the other hybrids' 5 to 16% too wide. Oxides' gaps may be further off.", "relaxation_energies": "Missed. 20 were too large by 0.17 eV on average (53% of the measured mean), as an offset and not a factor, and the other hybrids' were larger still. In GaN about 0.07 eV of that comes from how the measured ones are defined. Changes within a host were good to 28%, and those over 0.1 eV had the right sign in 96% of pairs. Ten phonon energies were 37% too low, largely as they leave out the ions beyond the cell.", "light": "Missed. All 16 energies were too low, by 0.45 eV on average (17%; DD-r²SCAN's missed by 12% and HISS's by 11%) and by up to 1.3 in ZnO, though changes over 0.2 eV within a host all had the right sign. Ten widths in GaN were within 11% on average, but their order was unreliable.", "cross_sections": "Missed badly. 30 of 44 got a value. The 16 that release under three times their relaxation energy were off by a median factor of 10, and by up to 10⁵. The other 14 were off by a median factor of about 6,000, and by up to 10¹⁰ or more, nearly all too low, as were all 7 at attractive centres.", "barriers": "Missed. The cross-sections' own had a value for only 11, which missed by 0.02 eV on average, or as much as their size. Of the 16 classical barriers on the curves, 8 were under 0.1 eV, and the rest were 0.12 to 2.3 eV. So a high barrier or a small cross-section here doesn't show that the real capture is slow."}, "known_error": "A random sample, of 69 levels of 25 defects, was repeated in HSE06 in a cell about twice as large, at one k-point. In gaps over 2 eV the levels moved by 0.3% of the gap on average, the relaxation energies by 1.5% of their mean and the barriers by 5% of theirs. In narrower gaps those were 1.3%, 7% and 27%, the last mostly in a few cases. Cross-sections typically moved under twofold, but at worst by over 10⁵ (in Ge). By the later, fuller set of those repeats, about one in nine distances between the minima, and one in seven Huang–Rhys factors, moved by 10% or more. Searching 26 crossings in all coordinates changed their barriers by about 20% of their mean, and lowered 5 by over 0.1 eV. In a small cell, VASP's HSE06 repeated 172 sums of the two relaxation energies to 0.3% of their mean in the wider gaps, and to 0.5% in the narrower. In one more it ended in another electronic state, and was 55% higher. A barrier that rests on an extended curve is rough. Searching 61 defects again, with three times the random moves, found a lower state at 7 of their 183 stable charges (4%).", "definitions": "Q is the mass-weighted distance along the straight line from the higher charge's minimum (x = 0) to the lower's (x = 1). A charge's relaxation energy is its energy at the other's structure above its own minimum. Its phonon energy is from the cell's curvature along Q about that minimum, and its Huang–Rhys factor counts the phonons in its relaxation. A barrier on the curves is the least classical energy at which the two states meet, with the carrier at its band's edge. Tunnelling or a crossing off the line can make a real activation energy far lower, and a repulsive centre's field adds to it. Marcus's is (released − λ)²/4λ, for the mean relaxation energy λ, where the two are within twofold. A capture is inverted if it releases more than the final charge's relaxation energy. Light's energies are vertical ones, between the level and that band's edge. They're given where they lie in the gap and both charges keep the carrier on the defect, and don't show that it glows. A width is at half height, for a Gaussian. It takes one vibration along the line for all those in the cell, and so is narrower than they would give wherever soft and stiff ones both take part. A cross-section is for direct capture by many phonons alone, into one final structure, and is the coefficient over √(3kT/m), with the density-of-states mass. It leaves out capture through excited or hydrogen-like states, other vibrations, Auger capture and light, so a real one can be far larger. The carrier is taken to be in its band, though many oxides trap holes by themselves. A host's atom between the sites, with an empty site beside it, has sometimes just swung aside by about 1 Å, with its bonds whole. A small v is a vacancy.", "notes_with_values_in_HSE06_unless_they_name_another_method": ["Some of these results are doubtful; see the notes after them."], "band_gap_eV": {"HSE06": 1.14, "DD-r²SCAN": 1.15, "HISS": 1.42, "r²SCAN": 0.77}, "level_above_valence_band_eV": {"HSE06": 0.44, "DD-r²SCAN": 0.36, "HISS": 0.63, "r²SCAN": 0.16}, "distance_between_the_minima_u½Å": {"HSE06": 1.77, "DD-r²SCAN": 1.75, "HISS": 1.69, "r²SCAN": 1.75}, "longest_move_of_an_atom_Å": {"HSE06": 0.31, "DD-r²SCAN": 0.31, "HISS": 0.29, "r²SCAN": 0.31}, "states": [{"charge": 1, "net_spin_μB": 0, "structure_in_HSE06": "One C lies on a 4-fold site of Si, with 4 Si at 1.86 to 2.04 Å. One N lies 0.94 Å from a 4-fold site of Si, with 3 Si at 1.69 to 1.80 Å. Those two atoms are 3.06 Å apart.", "relaxation_energy_eV": {"HSE06": 0.25, "DD-r²SCAN": 0.24, "HISS": 0.29, "r²SCAN": 0.21}, "phonon_energy_meV": {"HSE06": 26, "DD-r²SCAN": 26, "HISS": 29, "r²SCAN": 24}, "Huang_Rhys_factor": {"HSE06": 9.6, "DD-r²SCAN": 9.3, "HISS": 10.0, "r²SCAN": 8.6}}, {"charge": 0, "net_spin_μB": 1, "structure_in_HSE06": "One C lies on a 4-fold site of Si, with 4 Si at 1.91 to 2.01 Å. One N lies 0.93 Å from a 4-fold site of Si, with 3 Si at 1.73 to 1.79 Å. Those two atoms are 3.10 Å apart.", "relaxation_energy_eV": {"HSE06": 0.16, "DD-r²SCAN": 0.17, "HISS": 0.19, "r²SCAN": 0.16}, "phonon_energy_meV": {"HSE06": 29, "DD-r²SCAN": 31, "HISS": 32, "r²SCAN": 29}, "Huang_Rhys_factor": {"HSE06": 5.6, "DD-r²SCAN": 5.7, "HISS": 5.9, "r²SCAN": 5.3}}], "electron_capture": {"reaction": "N_Si–C_i(+1) + e⁻ → N_Si–C_i(0)", "centre": "attractive", "energy_released_eV": {"HSE06": 0.7, "DD-r²SCAN": 0.79, "HISS": 0.8, "r²SCAN": 0.61}, "barrier_on_the_curves_eV": {"HSE06": "not found, as the level stops moving", "DD-r²SCAN": "not found, as the level stops moving", "HISS": "not found, as the level stops moving", "r²SCAN": "not found, as the level stops moving"}, "Marcus's_barrier_eV": {"HSE06": 0.3, "DD-r²SCAN": 0.4, "HISS": 0.32, "r²SCAN": 0.25}, "emitted_light_eV": {"HSE06": 0.54, "DD-r²SCAN": 0.61, "HISS": 0.61, "r²SCAN": 0.45}, "absorbed_light_that_frees_the_carrier_eV": {"HSE06": 0.95, "DD-r²SCAN": 1.03, "HISS": 1.09}, "no_cross_section": "The curves give none."}, "hole_capture": {"reaction": "N_Si–C_i(0) + h⁺ → N_Si–C_i(+1)", "centre": "neutral", "energy_released_eV": {"HSE06": 0.44, "DD-r²SCAN": 0.36, "HISS": 0.63, "r²SCAN": 0.16}, "barrier_on_the_curves_eV": {"HSE06": 0.07, "DD-r²SCAN": 0.03, "HISS": 0.18, "r²SCAN": 0.0}, "Marcus's_barrier_eV": {"HSE06": 0.07, "DD-r²SCAN": 0.03, "HISS": 0.16, "r²SCAN": 0.0}, "emitted_light_eV": {"HSE06": 0.19, "DD-r²SCAN": 0.12, "HISS": 0.34}, "its_width_at_0_K_eV": {"HISS": 0.2}, "absorbed_light_that_frees_the_carrier_eV": {"HSE06": 0.6, "DD-r²SCAN": 0.54, "HISS": 0.82, "r²SCAN": 0.32}, "direct_multiphonon_cross_section_at_300_K_cm²": {"HSE06": 2.3e-15, "DD-r²SCAN": 2.7e-15, "HISS": 3e-16}, "its_range_among_the_hybrids_in_decades": 1.0, "in_HSE06": {"coupling_eV_per_u½Å": 0.053, "coupling_taken_at": "N_Si–C_i(0)", "Sommerfeld_factor_at_300_K": 1.0, "coefficient_at_300_K_cm³_per_s": 3.5e-08, "cross_section_cm²": {"150 K": 1.7e-15, "450 K": 2.7e-15}, "its_activation_energy_near_300_K_eV": 0.01}}, "agreement_between_methods": {"the_level_lies": {"in the gap's lower half": "HSE06, DD-r²SCAN, HISS and r²SCAN"}, "the_electron's_capture_is": {"inverted": "HSE06, DD-r²SCAN, HISS and r²SCAN"}, "the_hole's_capture_is": {"inverted": "HSE06, DD-r²SCAN and HISS", "not inverted": "r²SCAN"}, "range_of_λ_among_the_hybrids_as_percent_of_its_mean": 16}, "atoms_in_HSE06": {"orbital_that_takes_the_carrier": "By Löwdin's projections at x = 0.5 and one k-point, which can make like atoms differ, it has 47% on Si1 (mostly p), and 8% on the half of the atoms that is furthest from the defect.", "bonds_and_near_distances_that_change_most_Å_from_+1_to_0": ["Si1–C1 1.861 → 1.909", "Si4–C1 2.018 → 1.973", "Si1–N1 1.688 → 1.725", "Si6–C1 2.039 → 2.010", "Si5–C1 2.018 → 1.994", "Si3–N1 1.804 → 1.781"], "columns": "atom | place at x = 0, in Å from the defect's middle | move to x = 1, in Å | moments at x = 0 and 1, in μB", "nearest_atoms": ["N1 | 0.65 0.65 -1.23 | 0.00 0.01 0.01 | 0.00 0.03", "C1 | -0.65 -0.65 1.23 | -0.01 -0.02 0.02 | 0.00 0.04", "Si1 | 0.55 0.55 0.45 | -0.22 0.21 0.02 | 0.00 0.35", "Si2 | -0.42 1.95 -1.87 | 0.01 -0.01 -0.01 | 0.00 0.04", "Si3 | 1.95 -0.42 -1.87 | -0.01 0.01 0.03 | 0.00 0.02", "Si4 | 0.57 -1.81 2.34 | -0.01 0.01 -0.02 | 0.00 0.03", "Si5 | -1.81 0.57 2.34 | 0.00 -0.01 -0.01 | 0.00 0.04", "Si6 | -1.75 -1.75 -0.08 | 0.01 0.01 0.02 | 0.00 0.01", "Si7 | -1.77 3.32 -0.33 | 0.02 -0.03 -0.01 | 0.00 0.05", "Si8 | -3.21 4.76 -1.66 | 0.01 0.00 0.01 | 0.00 0.04"]}, "curves_in_HSE06": {"columns": "x | Q in u½Å | the cell's energy in eV above its own minimum, of N_Si–C_i(+1) | of N_Si–C_i(0). Brackets mark a point that the curve leaves out, as one charge's electrons are changing their state there or before it, and a dash one that wasn't obtained.", "points": ["-3.10 | -5.48 | 2.598 | –", "-2.32 | -4.11 | 1.418 | –", "-1.55 | -2.75 | 0.611 | (0.413)", "-0.76 | -1.34 | 0.141 | (0.182)", "0.00 | 0.00 | 0.000 | (0.164)", "0.25 | 0.44 | 0.016 | 0.121", "0.50 | 0.89 | 0.062 | 0.065", "0.75 | 1.33 | 0.139 | 0.018", "1.00 | 1.77 | 0.246 | 0.000", "1.71 | 3.02 | 0.718 | 0.184", "2.26 | 4.01 | 1.261 | 0.604", "2.92 | 5.17 | (2.080) | 1.377", "3.68 | 6.51 | (3.239) | 2.554"]}, "host_crystal": {"primitive_cell_Å": ["0.0000 2.7221 -2.7221", "-2.7221 -2.7221 0.0000", "0.0000 2.7221 2.7221"], "supercell_matrix": [[-3, -6, -3], [-3, 0, 3], [-3, 0, -3]], "nearest_image_Å": 16.3, "means_over_directions_in_HSE06": {"optical_permittivity": 11.22, "static_permittivity": 11.2}, "masses_of_one_band_and_valley_in_HSE06": {"electron": {"density_of_states": 0.32, "harmonic_mean": 0.26}, "hole": {"density_of_states": 0.57, "harmonic_mean": 0.22}}}, "notes_on_the_results": {"notes_with_values_in_HSE06_unless_they_name_another_method": ["In HSE06, DD-r²SCAN, HISS and r²SCAN the level stops moving along the line before it reaches the conduction band. An excited state, which an extended curve may follow, or other motions could still take it there, so this doesn't show that electrons are captured slowly.", "In HSE06, DD-r²SCAN, HISS and r²SCAN the curves leave out one or more points at or between the minima, from where the energy or slope breaks from their trend, so barriers beyond that are less sure."]}, "run_times": ["HSE06 relaxation and search for lower electronic states in our DFT code, 3 runs (217 atoms): 40 to 57 s each on one H100.", "HSE06 in our DFT code: both charges' relaxations, the points of both curves, and the searches for lower electronic states (217 atoms): 507 s on one H100.", "HSE06 relaxation of the perfect supercell, and band edges in the primitive cell, in our DFT code (216 atoms): 28 s on one H200.", "HSE06 electron–phonon couplings with the band edges in our DFT code (217 atoms): 546 s on one H100.", "DD-r²SCAN in our DFT code: both charges' relaxations, the points of both curves, and the searches for lower electronic states (217 atoms): 685 s on one H100.", "DD-r²SCAN relaxation of the perfect supercell, and band edges in the primitive cell, in our DFT code (216 atoms): 21 s on one H200.", "HISS in our DFT code: both charges' relaxations, the points of both curves, and the searches for lower electronic states (217 atoms): 535 s on one H100.", "HISS relaxation of the perfect supercell, and band edges in the primitive cell, in our DFT code (216 atoms): 29 s on one H200.", "r²SCAN in our DFT code: both charges' relaxations, the points of both curves, and the searches for lower electronic states (217 atoms): 2,420 s on 32 vCPUs (AMD EPYC).", "r²SCAN relaxation of the perfect supercell, and band edges in the primitive cell, in our DFT code (216 atoms): 48 s on 32 vCPUs (AMD EPYC)."]}